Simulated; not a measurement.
{"formula": "LaB6", "space_group": "Pm-3m", "property": "relaxed structure and ground state", "method": {"name": "LDA", "program": "dft", "in_general": "The crystal is relaxed with density functional theory in a plane-wave PAW code, using LDA, the local density approximation, with spin. DFT starts from a learned potential's guess (PET-MAD or PET-OMat) where that lies near the starting structure, and from the starting structure too where the guess goes far. A few collinear magnetic orders are tried wherever a moment survives, and the relaxation keeps the starting symmetry unless such an order lowers it. All this is at 0 K, for perfectly ordered crystals, without zero-point energy, spin–orbit coupling, a Hubbard U or long-range dispersion forces.", "caveats": ["Its PAW files were made for PBE, and in tests two programs' LDA formation energies typically differed by 0.01 eV per atom, and by 0.02 in oxides."]}, "values": {"volume_Å3_per_atom": 9.83, "density_g_per_cm3": 4.92, "formation_energy_eV_per_atom": -0.57, "band_gap_eV": 0.0, "magnetic_order": "none"}, "structure": {"cell": {"a": 4.098}, "sites": [["La", "1a", 0, 0, 0], ["B", "6f", 0.1999, 0.5, 0.5]], "relaxed_in": "LDA", "starting_structure": "a measured one from the Crystallography Open Database", "before_relaxation": {"space_group": "Pm-3m", "cell": {"a": 4.157}, "sites": [["La", "1a", 0, 0, 0], ["B", "6f", 0.1985, 0.5, 0.5]]}}, "measured": ["Measured at an unlisted temperature: a = 4.157 Å (source paper unknown; COD 2104747). The relaxed volume is 4.2% smaller. In the measured cell, the relaxed fractional coordinates put every atom within 0.01 Å of its measured place."], "notes_on_the_results": {"notes": ["Relaxed LaB₆: space group Pm-3m, 7 atoms in the primitive cell, 9.83 Å³ per atom, 4.92 g/cm³", "Neighbours: La has 24 B at 3.01 Å. B has 5 B (1 at 1.64 and 4 at 1.74 Å) and 4 La at 3.01 Å.", "Formation energy: −0.570 eV per atom, from double hcp La (space group P6_3/mmc) and α-rhombohedral B (space group R-3m).", "Magnetism: no moments survive from a start with parallel spins.", "Band gap (LDA): none, so it is a metal. The density of states at the Fermi level, averaged over about 0.1 eV, is 0.12 per eV per atom."]}, "run_times": {"this_calculation": ["LDA single point, 4 runs (7 atoms): from 1 s (500 k-points, light settings) to 3 s (500 k-points, spin-polarised, light settings) on 4 vCPUs (AMD EPYC), summing to 8 s.", "LDA relaxation (7 atoms, 9×9×9 k-mesh, 5 steps): 3 s on 4 vCPUs (AMD EPYC).", "LDA single point with band energies (7 atoms, 686 k-points, bands at 140 k-points): 2 s on 4 vCPUs (AMD EPYC).", "Together these used 52 vCPU-seconds."]}}